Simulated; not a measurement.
{"formula": "MgTi2Ir2", "space_group": "P4/mbm", "property": "electric field gradients and quadrupole couplings", "method": {"name": "r²SCAN", "program": "dft", "known_error": "These runs use's own PAW data, which differ from the ground state's."}, "notes": ["The gradients are for atoms at rest. Vzz is the tensor's principal value of largest size. A coupling is the size of eQVzz/h, for the isotope's tabulated quadrupole moment Q (Stone, IAEA, INDC(NDS)-0833, 2021).", "Spin–orbit coupling is left out, which can move the gradients at and beside Ir. In our tests it moved some heavy elements' by next to nothing, and Bi's in Bi₂Se₃ by over half."], "caution": "Some of these results are doubtful; see the notes after them.", "values": {"sites": {"Mg": {"Vzz_1e21_V_per_m2": 3.13, "asymmetry": 0.0, "isotope": "25Mg", "quadrupole_coupling_size_MHz": 15.0, "highest_NQR_line_MHz": 4.51}, "Ti": {"Vzz_1e21_V_per_m2": 4.4, "asymmetry": 0.38, "isotope": "49Ti", "quadrupole_coupling_size_MHz": 26.3, "highest_NQR_line_MHz": 5.55}, "Ir": {"Vzz_1e21_V_per_m2": 6.8, "asymmetry": 0.95, "Vzz_axis": "at right angles to c", "isotope": "191Ir", "quadrupole_coupling_size_MHz": 134, "highest_NQR_line_MHz": 76.5}}}, "structure": {"cell": {"a": 7.458, "c": 2.939}, "sites": [["Mg", "2a", 0, 0, 0], ["Ti", "4h", 0.1532, 0.6532, 0.5], ["Ir", "4g", 0.3579, 0.8579, 0]], "relaxed_in": "r²SCAN", "starting_structure": "a calculated one from the Alexandria database"}, "ground_state": {"method": "r²SCAN", "program": "dft", "energy_above_hull_meV_per_atom": 32, "magnetic_order": "none"}, "notes_on_the_results": {"notes": ["By Löwdin's projections in the DFT code, Ir's d orbitals hold 8.12 electrons, and dxy + dx²−y² − (dxz + dyz)/2 − dz² is −0.14, with z along the axis of Vzz. These counts move charge from anions to cations, so they compare only between sites with like neighbours, and to about 0.03 electron. A positive imbalance makes Vzz more positive, but uneven p orbitals, which aren't counted, often outweigh it.", "The gradient at Ir is less sure than the known error says.", "At Mg and Ti, a coarser mesh of k-points may change the gradient by up to a quarter, or by 0.04 × 10²¹ V/m² where it is small.", "Where the asymmetry is near 1, Vzz's sign and axis say little."]}, "run_times": {"this_property": ["r²SCAN single point with electric field gradients (10 atoms, 2,430 k-points): 72 s on 4 vCPUs (Intel Xeon).", "r²SCAN single point with electric field gradients on a coarser k-mesh as a check (10 atoms, 1,080 k-points): 57 s on 4 vCPUs (Intel Xeon).", "r²SCAN single point (10 atoms, 550 k-points): 23 s on 4 vCPUs (AMD EPYC).", "Together these used 10 vCPU-minutes."]}}